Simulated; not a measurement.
{"formula": "Mg3SbN", "space_group": "Pm-3m", "property": "surface energy and band edges", "of": {"face": "(1 1 0)", "termination": "half a plane of Mg, with MgSbN at 1.54 Å beneath it as cut"}, "method": {"name": "r²SCAN on a slab, with HSE06 for the band edges that are marked so", "program": "dft", "known_error": "In our tests on ten faces, ionisation energies were on average 0.4 eV off in HSE06 and 0.8 in r²SCAN, and up to 1.1 and 1.7 too low (MgO), and seven faces' affinities 0.3 and 0.4 eV off on average, and up to 0.9 and 1.2; the surface energy is untested."}, "notes": ["The cut leaves half of one plane on each side, and a face that ends in a whole plane can have very different values.", "The cut breaks 22.5 Mg–Sb (3.07 Å) and 7.5 Mg–N (2.17 Å) bonds per nm², for the two new faces together.", "The slab is bare and stoichiometric. A learned potential (PET-OMat) chose its cut and starting positions, from which r²SCAN relaxed it, with its middle held. A reconstruction may have been missed.", "The remaining notes are on the crystal's structure and ground state.", "The gap in r²SCAN is typically 20 to 30% too narrow, by our tests.", "With spin–orbit coupling a gap in r²SCAN is usually too narrow, so it needn't be nearer the real one than the gap without."], "structure": {"cell": {"a": 4.344}, "sites": [["Mg", "3c", 0, 0.5, 0.5], ["Sb", "1a", 0, 0, 0], ["N", "1b", 0.5, 0.5, 0.5]], "relaxed_in": "r²SCAN", "starting_structure": "a calculated one from the Materials Project", "slab": {"atoms": 70, "thickness_A": 21.5, "surface_cell": {"a": 6.14, "b": 8.69, "gamma": 90.0}}}, "values": {"surface_energy_J_per_m2": 1.08, "ionisation_energy_eV": 3.16, "electron_affinity_eV": 1.94, "ionisation_energy_hse06_eV": 3.32, "electron_affinity_hse06_eV": 1.91, "gap_at_face_eV": 1.22, "tensile_surface_stress_averaged_over_directions_N_per_m": -0.4, "outer_atoms_move_out_from_slab_middle_A": {"Mg": -0.43}}, "ground_state": {"method": "r²SCAN", "program": "dft", "energy_above_hull_meV_per_atom": 0, "magnetic_order": "none"}, "notes_on_the_results": {"notes": ["The values leave out spin–orbit coupling, which takes the crystal's gap from 1.22 to 1.08 eV, and can move both band edges."]}, "run_times": {"this_property": ["The learned potential PET-OMat, first guess at the structure, which DFT may not use (5 atoms): 9 s on 4 vCPUs (AMD EPYC).", "The learned potential PET-OMat, screening and relaxations of candidate slabs, 3 runs (at most 128 atoms): from 34 s (1 face) to 77 s (7 faces) on 16 vCPUs (Intel Xeon), summing to 2.6 min.", "r²SCAN single point, 5 runs: from 4 s (5 atoms, 150 k-points) to 47 s (40 atoms, 8 k-points, cell with vacuum) on 4 vCPUs (Intel Xeon), summing to 2.2 min.", "r²SCAN single point, 6 runs (cell with vacuum): from 26 s (70 atoms, 12 k-points) to 84 s (60 atoms, 28 k-points) on 16 vCPUs, summing to 4.4 min.", "r²SCAN single point, 4 runs: from 8 s (10 atoms, 96 k-points) to 46 s (50 atoms, 12 k-points, cell with vacuum) on 4 vCPUs (Intel Xeon), summing to 75 s.", "r²SCAN single point (60 atoms, 9 k-points, cell with vacuum): 22 s on 16 vCPUs (AMD EPYC).", "r²SCAN relaxation in a fixed cell, 2 runs (cell with vacuum, 6 steps): 1.8 min (60 atoms, 4 k-points) and 1.9 min (50 atoms, 6 k-points) on 4 vCPUs (Intel Xeon).", "r²SCAN relaxation in a fixed cell, 4 runs (cell with vacuum): from 30 s (40 atoms, 8 k-points, 5 steps) to 73 s (90 atoms, 4 k-points, 6 steps) on 16 vCPUs (Intel Xeon), summing to 3.4 min.", "r²SCAN single point with band energies, 3 runs (cell with vacuum): from 78 s (70 atoms, 12 k-points, bands at 16 k-points) to 4.3 min (90 atoms, 9 k-points, bands at 14 k-points) on 16 vCPUs (Intel Xeon), summing to 9.8 min.", "r²SCAN single point with band energies, 2 runs (5 atoms, bands at 1 k-point): 5 s (256 k-points) and 6 s (5×5×5 k-mesh) on 4 vCPUs (Intel Xeon).", "HSE06 single point with band energies (5 atoms, 256 k-points, bands at 3 k-points): 14 s on 16 vCPUs (AMD EPYC).", "HSE06 single point, 3 runs (cell with vacuum): from 1.7 min (50 atoms, 4 k-points) to 2.6 min (60 atoms, 4 k-points) on 16 vCPUs (Intel Xeon), summing to 6.6 min.", "Together these used 7.8 vCPU-hours.", "These runs were for 4 cuts of its faces together."]}}